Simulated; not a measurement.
{"formula": "ZrNi5", "space_group": "F-43m", "property": "a calculation that gave no result", "of": "relaxed structure and ground state", "method": {"name": "AM05", "program": "VASP 6.6.1", "in_general": "The crystal is relaxed with density functional theory in VASP, a plane-wave PAW code, using AM05, a GGA functional, with spin. DFT starts from a learned potential's guess (PET-MAD or PET-OMat) where that lies near the starting structure, and from the starting structure too where the guess goes far. A few collinear magnetic orders are tried wherever a moment survives, and the relaxation keeps the starting symmetry unless such an order lowers it. All this is at 0 K, for perfectly ordered crystals, without zero-point energy, spin–orbit coupling, a Hubbard U or long-range dispersion forces. VASP gives the energies, forces and stresses, and our own optimiser moves the atoms and the cell, with the stress corrected for the finite cutoff."}, "notes": ["Its times may leave out other runs that it had begun."], "structure": {"relaxed_in": null, "starting_structure": "a calculated one from the Materials Project", "before_relaxation": {"space_group": "F-43m", "cell": {"a": 6.648}, "sites": [["Zr", "4a", 0, 0, 0], ["Ni", "4c", 0.25, 0.25, 0.25], ["Ni", "16e", 0.6235, 0.6235, 0.6235]]}}, "notes_on_the_results": {"notes": ["The electrons did not reach self-consistency."]}, "run_times": {"this_calculation": ["VASP, AM05 single point, with its SCF unconverged, 2 runs (6 atoms, 4×4×4 k-mesh, spin-polarised, light settings): 6.7 to 8.1 min each on 16 vCPUs (AMD EPYC).", "VASP, check of an input that wasn't run, unfinished: 2 s on 16 vCPUs (AMD EPYC).", "Together these used 4.0 vCPU-hours."]}}